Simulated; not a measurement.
{"formula": "Ti3Ir", "space_group": "Pm-3n", "property": "relaxed structure and ground state", "method": {"name": "vdW-DF3-opt2", "program": "VASP 6.6.1", "in_general": "The crystal is relaxed with density functional theory in VASP, a plane-wave PAW code, using vdW-DF3-opt2, a nonlocal van der Waals functional, with spin. DFT starts from a learned potential's guess (PET-MAD or PET-OMat) where that lies near the starting structure, and from the starting structure too where the guess goes far. A few collinear magnetic orders are tried wherever a moment survives, and the relaxation keeps the starting symmetry unless such an order lowers it. All this is at 0 K, for perfectly ordered crystals, without zero-point energy, spin–orbit coupling or a Hubbard U. VASP gives the energies, forces and stresses, and our own optimiser moves the atoms and the cell, with the stress corrected for the finite cutoff."}, "values": {"volume_Å3_per_atom": 15.39, "density_g_per_cm3": 9.06, "formation_energy_eV_per_atom": -0.584, "band_gap_eV": 0.0, "magnetic_order": "none"}, "structure": {"cell": {"a": 4.975}, "sites": [["Ti", "6c", 0.25, 0, 0.5], ["Ir", "2a", 0, 0, 0]], "relaxed_in": "vdW-DF3-opt2", "starting_structure": "a measured one from the Crystallography Open Database", "before_relaxation": {"space_group": "Pm-3n", "cell": {"a": 5.009}, "sites": [["Ti", "6c", 0.25, 0, 0.5], ["Ir", "2a", 0, 0, 0]]}}, "measured": ["Measured at an unlisted temperature: a = 5.009 Å (Eremenko et al., Soviet Powder Metallurgy and Metal Ceramics 5, 487, 1966; COD 1537950). The relaxed volume is 2.0% smaller."], "notes_on_the_results": {"notes": ["Relaxed Ti₃Ir: space group Pm-3n, 8 atoms in the primitive cell, 15.39 Å³ per atom, 9.06 g/cm³", "Neighbours: Ti has 10 Ti (2 at 2.49 and 8 at 3.05 Å) and 4 Ir at 2.78 Å. Ir has 12 Ti at 2.78 Å [icosahedron].", "Formation energy: −0.584 eV per atom, from ω-Ti (space group P6/mmm; vdW-DF3-opt2 puts this form 12 meV per atom lower than hcp Ti) and fcc Ir (space group Fm-3m).", "Magnetism: no moments. No lower state came from starting with parallel or opposed spins.", "Band gap (vdW-DF3-opt2): none, so it is a metal. The density of states at the Fermi level, averaged over about 0.1 eV, is 1.51 per eV per atom."]}, "run_times": {"this_calculation": ["VASP, vdW-DF3-opt2 single point, 8 runs (8 atoms): from 35 s (256 k-points, light settings) to 1.7 min (256 k-points, spin-polarised, light settings) on 16 vCPUs, summing to 9.0 min.", "VASP, vdW-DF3-opt2 single point (16 atoms, 128 k-points, spin-polarised, light settings): 5.2 min on 32 vCPUs (Intel Xeon).", "The learned potential PET-OMat, finite-difference Hessian to precondition DFT's relaxation (8 atoms): 6 s on 4 vCPUs (AMD EPYC).", "VASP, vdW-DF3-opt2 relaxation (8 atoms, 256 k-points, 3 steps): 2.1 min on 16 vCPUs (AMD EPYC).", "VASP, vdW-DF3-opt2 single point with band energies (8 atoms, 500 k-points, bands at 44 k-points): 1.8 min on 16 vCPUs (AMD EPYC).", "Together these used 6.2 vCPU-hours."]}}